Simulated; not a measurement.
{"formula": "Gd2RuGa6", "space_group": "Fm-3m", "property": "electric field gradients and quadrupole couplings", "method": {"name": "r²SCAN", "program": "dft", "known_error": "In our tests on 74 crystals, none a known magnet or with a U, 83 quadrupole couplings lay typically 10% from the measured ones, but small ones can be far off, and in four salts with nearly degenerate d orbitals Fe's Mössbauer splittings were mostly 1.6 to 3 times too large."}, "notes": ["The gradients are for atoms at rest. Vzz is the tensor's principal value of largest size. A coupling is the size of eQVzz/h, for the isotope's tabulated quadrupole moment Q (Stone, IAEA, INDC(NDS)-0833, 2021).", "Spin–orbit coupling is left out, which can move the gradients at and beside Gd. In our tests it moved some heavy elements' by next to nothing, and Bi's in Bi₂Se₃ by over half.", "The gradient at Gd is less sure than the known error says: in our tests on three metals, Gd's was 0.4 to 1.6 times the measured one.", "The gradients are those of the magnetic state, whose order, uneven filling of the orbitals or slight distortion can give a site a gradient or an asymmetry that the structure's symmetry forbids. Where it makes a site's atoms differ, the largest is given. An NQR line leaves out the hyperfine field of that order, which would split it.", "The remaining notes are on the crystal's structure and ground state.", "r²SCAN can choose the wrong magnetic order in a metal."], "caution": "Some of these results are doubtful; see the notes after them.", "values": {"sites": {"Gd": {"Vzz_1e21_V_per_m2": -0.13, "asymmetry": 0.0, "isotope": "155Gd", "quadrupole_coupling_size_MHz": 4.13, "highest_NQR_line_MHz": 2.07}, "Ru": {"Vzz_1e21_V_per_m2": null}, "Ga": {"Vzz_1e21_V_per_m2": -2.61, "asymmetry": 0.0, "Vzz_axis": "along ⟨100⟩ (towards a neighbouring Ru)", "isotope": "69Ga", "quadrupole_coupling_size_MHz": 10.8, "highest_NQR_line_MHz": 5.4}}}, "structure": {"cell": {"a": 8.746}, "sites": [["Gd", "8c", 0.25, 0.25, 0.25], ["Ru", "4a", 0, 0, 0], ["Ga", "24e", 0.2841, 0, 0]], "relaxed_in": "r²SCAN", "starting_structure": "a guess, made by putting other elements into another crystal's structure, and relaxing or resizing it with learned potentials"}, "ground_state": {"method": "r²SCAN", "program": "dft", "energy_above_hull_meV_per_atom": 32, "magnetic_order": "antiferromagnetic"}, "notes_on_the_results": {"notes": ["In 10²¹ V/m², Vzz comes out as −0.02 (asymmetry 0.00) at Ru. That isn't given as a value, since it changes much with the k-points.", "Among the atoms of Ga, Vzz lies along 3 different directions.", "By Löwdin's projections, Ga's p orbital along the axis of Vzz holds 0.71 electrons, and the two across it 0.71 each on average. These counts move charge from anions to cations, so they compare only between sites with like neighbours, and to about 0.03 electron. In our tests an imbalance of under 0.2 electron followed the gradient poorly.", "At Gd, a coarser mesh of k-points may change the gradient by up to a quarter, or by 0.04 × 10²¹ V/m² where it is small."]}, "run_times": {"this_property": ["r²SCAN single point with electric field gradients, 2 runs (18 atoms, spin-polarised): 29 s (576 k-points) and 34 s (256 k-points) on 16 vCPUs.", "r²SCAN single point (18 atoms, 256 k-points, spin-polarised): 21 s on 16 vCPUs (AMD EPYC).", "Together these used 22 vCPU-minutes."]}}